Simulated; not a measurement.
{"property": "energy of a planar fault", "host": "AlAs", "host_structure": "zinc-blende", "fault": "intrinsic stacking fault on (1 1 1)", "condition": "−3% of normal strain", "series": ["The intrinsic stacking fault on (1 1 1) in zinc-blende AlAs, by normal strain"], "definition": "The energy is the excess over the perfect crystal, for each unit of the fault's area. The strain lies along the normal, with the plane's lattice held. Every functional's energy is at r²SCAN's constant normal stress, and counts the work done against that, which is most of the strain's effect, so their agreement on it says little.", "method": "r²SCAN, with plane waves and PAW, in a periodic cell of 28 atoms with no vacuum, and one fault in its 45 Å. The stacking defines the structure, so none was searched for. The atoms and the cell relaxed along the normal, keeping the threefold symmetry. The plane waves faded out smoothly about a cutoff of 390 eV, with Gaussian smearing of 0.01 eV, and energies are taken to zero width. It was relaxed on 7×7×1 k-points, and its energy is on 12×12×1. The DFT code's search for lower electronic states ran on each final structure, and included magnetic ones. HSE06, PBEsol and LDA repeated it as single points on r²SCAN's structures, at 300, 300 and 300 eV. The structures were scaled by 0.999 for PBEsol and 0.991 for LDA, which brings the pure host to that functional's own volume. HSE06 took the coarser mesh, and its energies add r²SCAN's change from that to the finer one. TASK gave band edges alone. There is no spin–orbit coupling, and no vibration or temperature. Neighbours are listed out to 3.00 Å, or to 1.22 times the nearest one's distance if that is more.", "known_errors": "Against measured intrinsic, I2 and single Shockley faults in 20 semiconductors, the median error was 10% (6 mJ/m²) in r²SCAN, 11% in HSE06, 18% in PBEsol and 29% in LDA. r²SCAN missed by a factor of 1.7 to 4.6 in ZnO, where it was low, and in GaN, InN, BeO, ZnS and ZnSe, where it was high. Other stackings' energies weren't checked. Cells half as long again moved 14 faults' energies by 1.2 mJ/m² (0.5%) on average, and at most by 9 (2.5%). The effect of strain or of carriers hasn't been checked against measurements.", "fault_energy_mJ_per_m2": {"r2SCAN": 40.6, "HSE06": 34.6, "PBEsol": 29.4, "LDA": 31.2}, "agreement": "The methods agree on the sign. They span 11.2, or 33% of their mean size.", "band_edges": {"about": "These are one-electron levels of the repeated cell, with no exciton. Each shift is from the perfect crystal's edge, aligned by the atoms' potentials midway between faults, and a narrowing over the gap means that the bands overlap. r²SCAN looked for the edges at the crystal's valleys and along lines of the plane's zone, and the other functionals took its best k-points, which are in the cell's first two reciprocal vectors. A share is a level's within 4 Å of a fault's middle, where 21% of the atoms lie. A level that the fault binds weakly or repels depends on the faults' spacing, and on the field that their steps of potential leave between them. A shift away from the gap comes from the repetition, and a lone fault has none. Against 12 measured falls of an exciton's energy at stacking faults, HSE06's narrowing had a median error of 23% (0.03 eV). It was within 15% for six of seven faults in 4H-SiC and 78% too large for the (4,1) fault, and 31 to 52% too small in GaN, ZnO and GaAs. Other boundaries' levels weren't checked. Cells half as long again moved five narrowings by 0.02 eV (14%) on average, and more than doubled 3C-SiC's, which is polar.", "HSE06": {"perfect_gap_eV": 1.83, "narrowing_eV": -0.034, "last_filled_level": {"shift_eV": -0.002, "share_near_a_fault": 0.21, "k_in_the_plane": [0.0, 0.0]}, "first_empty_level": {"shift_eV": 0.032, "share_near_a_fault": 0.05, "k_in_the_plane": [0.5, 0.5]}}, "r2SCAN": {"perfect_gap_eV": 1.556, "narrowing_eV": -0.033, "last_filled_level": {"shift_eV": -0.002, "share_near_a_fault": 0.21, "k_in_the_plane": [0.0, 0.0]}, "first_empty_level": {"shift_eV": 0.031, "share_near_a_fault": 0.05, "k_in_the_plane": [0.5, 0.5]}}, "TASK": {"perfect_gap_eV": 2.18, "narrowing_eV": -0.036, "last_filled_level": {"shift_eV": -0.001, "share_near_a_fault": 0.21, "k_in_the_plane": [0.0, 0.0]}, "first_empty_level": {"shift_eV": 0.035, "share_near_a_fault": 0.04, "k_in_the_plane": [0.5, 0.5]}}, "agreement_on_the_narrowing": "The methods agree on the sign. They span 0.003, or 9% of their mean size."}, "rise_in_an_electron's_potential_energy_across_the_fault_towards_the_cation_face_eV": {"r2SCAN": 0.068, "HSE06": 0.072, "PBEsol": 0.067, "LDA": 0.064}, "at_the_fault_r2SCAN": {"energy_for_each_cell_of_the_plane_meV": 35.4, "area_of_that_cell_ang2": 13.96, "on_the_coarser_mesh_mJ_per_m2": 40.9, "expansion_along_the_normal_ang": 0.03, "layers_by_cubic_or_hexagonal_stacking": "cccccchhcccccc", "nearest_inequivalent_atoms": [{"element": "As", "height_ang": -3.58, "stacking": "cubic", "neighbours_ang": "1 Al at 2.416, 3 Al at 2.444", "bader_charge_e": -2.13}, {"element": "Al", "height_ang": -2.81, "stacking": "hexagonal", "neighbours_ang": "1 As at 2.424, 3 As at 2.444", "bader_charge_e": 2.13}, {"element": "As", "height_ang": -0.39, "stacking": "hexagonal", "neighbours_ang": "1 Al at 2.424, 3 Al at 2.444", "bader_charge_e": -2.13}, {"element": "Al", "height_ang": 0.39, "stacking": "hexagonal", "neighbours_ang": "1 As at 2.425, 3 As at 2.444", "bader_charge_e": 2.13}, {"element": "As", "height_ang": 2.81, "stacking": "hexagonal", "neighbours_ang": "1 Al at 2.425, 3 Al at 2.441", "bader_charge_e": -2.13}, {"element": "Al", "height_ang": 3.57, "stacking": "cubic", "neighbours_ang": "1 As at 2.417, 3 As at 2.441", "bader_charge_e": 2.13}]}, "perfect_crystal_r2SCAN": {"space_group": "F-43m (216)", "unstrained_cell_to_which_the_indices_refer": {"a_ang": 5.679, "b_ang": 5.679, "c_ang": 5.679, "alpha": 90.0, "beta": 90.0, "gamma": 90.0}, "bulk_modulus_at_fixed_shape_and_sites_GPa": 76, "unstrained_gap_eV": 1.81, "stress_xx_yy_zz_GPa_tension_positive": [-1.3, -1.3, -4.8], "atoms": [{"element": "As", "neighbours_ang": "1 Al at 2.417, 3 Al at 2.441", "bader_charge_e": -2.13}, {"element": "Al", "neighbours_ang": "1 As at 2.417, 3 As at 2.441", "bader_charge_e": 2.13}]}, "structure_r2SCAN": {"space_group": "P3m1 (156)", "cell_ang": [[4.016, 0.0, 0.0], [2.008, 3.478, 0.0], [0.0, 0.0, 44.554]], "atoms_ang": ["Al 0.000 0.000 -0.016", "As 0.000 0.000 2.401", "Al 4.016 2.318 3.164", "As 4.016 2.318 5.581", "Al 2.008 1.159 6.344", "As 2.008 1.159 8.762", "Al 0.000 0.000 9.524", "As 0.000 0.000 11.942", "Al 4.016 2.318 12.705", "As 4.016 2.318 15.122", "Al 2.008 1.159 15.885", "As 2.008 1.159 18.301", "Al 0.000 0.000 19.074", "As 0.000 0.000 21.499", "Al 2.008 1.159 22.271", "As 2.008 1.159 24.696", "Al 0.000 0.000 25.458", "As 0.000 0.000 27.875", "Al 4.016 2.318 28.638", "As 4.016 2.318 31.055", "Al 2.008 1.159 31.818", "As 2.008 1.159 34.235", "Al 0.000 0.000 34.998", "As 0.000 0.000 37.415", "Al 4.016 2.318 38.178", "As 4.016 2.318 40.595", "Al 2.008 1.159 41.358", "As 2.008 1.159 43.775"]}, "run_times": ["r²SCAN relaxation of the perfect crystal, in the DFT code (2 atoms): 7 s on 8 vCPUs (AMD EPYC).", "r²SCAN relaxation of a fault, with single points of it and of the perfect crystal, in the DFT code (28 atoms): 203 s on 16 vCPUs (Intel Xeon 6975P-C).", "HSE06 single points on r²SCAN's structures, in the DFT code (28 atoms): 651 s on 16 vCPUs (Intel Xeon Platinum 8375C).", "PBEsol search for the perfect crystal's volume, in the DFT code (2 atoms): 4 s on 8 vCPUs (AMD EPYC).", "PBEsol single points on r²SCAN's structures, in the DFT code (28 atoms): 70 s on 16 vCPUs (Intel Xeon 6975P-C).", "LDA search for the perfect crystal's volume, in the DFT code (2 atoms): 10 s on 8 vCPUs (Intel Xeon).", "LDA single points on r²SCAN's structures, in the DFT code (28 atoms): 120 s on 16 vCPUs (Intel Xeon Platinum 8259CL).", "TASK single points on r²SCAN's structures, in the DFT code (28 atoms): 216 s on 16 vCPUs (AMD EPYC 9755)."]}